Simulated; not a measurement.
{"formula": "MnAl3", "space_group": "Pmmn", "property": "altermagnetism and spin splitting", "method": {"name": "r²SCAN", "program": "dft", "known_error": "Its classing of a given order agreed with a second analysis for all 137 antiferromagnets in our tests, so it is as sure as the calculated order and structure."}, "notes": ["The remaining notes are on the crystal's structure and ground state.", "r²SCAN can give a metal moments that are too large, or that the real one lacks, and can choose the wrong order."], "caution": "The crystal's structure or ground state is in some doubt; see the notes after the results.", "structure": {"origin_choice": 2, "cell": {"a": 4.583, "b": 5.268, "c": 4.754}, "sites": [["Mn", "2a", 0.25, 0.25, 0.1501], ["Al", "2b", 0.25, 0.75, 0.1459], ["Al", "4e", 0.25, 0.0009, 0.6585]], "relaxed_in": "r²SCAN", "starting_structure": "a calculated one from the Alexandria database"}, "values": {"is_altermagnet": false, "largest_spin_moment_within_a_sphere_μB": 2.8}, "ground_state": {"method": "r²SCAN", "program": "dft", "energy_above_hull_meV_per_atom": 20, "magnetic_order": "antiferromagnetic"}, "notes_on_the_results": {"notes": ["In the calculated order, spins are parallel out to 4.58 Å, and opposed in all of the Mn–Mn pairs at 4.75 Å and in all at 4.82 Å. The real crystal's pattern can be another.", "It isn't an altermagnet, since a translation takes one spin's atoms to the other's, which makes the two spins' bands the same at every k-point. None of the orders that were searched is one.", "The remaining notes are on the crystal's structure and ground state.", "Another structure of this formula, one built by analogy with a form of CrAl₃, in space group I4/mmm, lies 16 meV per atom below the crystal."]}}